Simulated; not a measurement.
{"formula": "Cs3GeCl7", "space_group": "P4/mbm", "property": "spin–orbit splittings at the band edges", "method": {"name": "r²SCAN with spin–orbit coupling", "program": "dft", "known_error": "In our tests on 11 semiconductors with no atom heavier than tellurium, r²SCAN's split-off energies were typically 5% under the measured ones (in Carrier and Wei, arXiv:cond-mat/0403409), while its gaps are usually too narrow, and its spin splittings have had only one test against measurement (Sakano et al., arXiv:1205.3005)."}, "notes": ["The bands, and so the gap, were made self-consistent with spin–orbit coupling, with no atom moved.", "The crystal has an inversion, which with time reversal keeps every level twofold, so no band's spins are split.", "The remaining notes are on the crystal's structure and ground state.", "The gap of a halide in r²SCAN+rVV10 is typically 25 to 35% too narrow, by our tests."], "values": {"r²SCAN_gap_without_the_coupling_eV": 2.59, "r²SCAN_gap_with_the_coupling_eV": 2.56, "valence_top_at": "Γ", "conduction_bottom_at": "Γ", "valence_spin_splitting_meV": 0, "valence_spin_splitting_coefficient_α_eV_Å": 0, "conduction_spin_splitting_meV": 0, "conduction_spin_splitting_coefficient_α_eV_Å": 0}, "structure": {"cell": {"a": 9.81, "c": 7.16}, "sites": [["Cs", "2a", 0, 0, 0], ["Cs", "4h", 0.1793, 0.6793, 0.5], ["Ge", "2d", 0, 0.5, 0], ["Cl", "2b", 0, 0, 0.5], ["Cl", "4g", 0.1645, 0.6645, 0], ["Cl", "8k", 0.3823, 0.8823, 0.2289]], "relaxed_in": "r²SCAN+rVV10", "starting_structure": "a calculated one from the Alexandria database"}, "ground_state": {"method": "r²SCAN+rVV10", "program": "dft", "energy_above_hull_meV_per_atom": 33, "magnetic_order": "none"}, "notes_on_the_results": {"notes": ["Without the coupling, neither edge is a threefold level that lies clear of the other bands, so no split-off energy is given."]}, "run_times": {"this_property": ["r²SCAN single point, 2 runs (22 atoms): 20 s (16 k-points) and 49 s (54 k-points) on 4 vCPUs (Intel Xeon).", "r²SCAN single point with band energies (22 atoms, 16 k-points, bands at 31 k-points): 28 s on 16 vCPUs (Intel Xeon).", "r²SCAN single point with band energies (22 atoms, 16 k-points, bands at 6 k-points): 35 s on 4 vCPUs (Intel Xeon).", "r²SCAN+SOC single point with band energies (22 atoms, 16 k-points, with a search for the band edges over many further k-points): 24 s on 16 vCPUs (Intel Xeon).", "Together these used 21 vCPU-minutes."]}}